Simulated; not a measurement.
{"formula": "Sc4BiS2", "space_group": "Cmcm", "property": "surface energy and work function", "of": {"face": "(1 3 0)", "termination": "Bi, with Sc at 0.13 Å beneath it as cut"}, "method": {"name": "r²SCAN on a slab", "program": "dft", "known_error": "In our r²SCAN tests, work functions were 0.2 eV too low on average and up to 0.7 (37 faces of 16 crystals), and five elements' mean surface energies within 21% of measurement; compounds' are untested."}, "notes": ["The surface stress is rough: in our test on one face of a metal, it went from 0.8 to 1.9 N/m with the mesh and the thickness.", "The slab is bare and stoichiometric. A learned potential (PET-OMat) chose its cut and starting positions, from which r²SCAN relaxed it. A reconstruction may have been missed, and no other thickness was tried.", "The values leave out spin–orbit coupling."], "values": {"surface_energy_J_per_m2": 0.73, "work_function_eV": 3.34, "tensile_surface_stress_averaged_over_directions_N_per_m": 1.6, "outer_atoms_move_out_from_slab_middle_A": {"Bi": 0.29}}, "structure": {"cell": {"a": 3.846, "b": 12.199, "c": 12.442}, "sites": [["Sc", "4a", 0, 0, 0], ["Sc", "4c", 0, 0.425, 0.25], ["Sc", "8f", 0, 0.2599, 0.6144], ["Bi", "4c", 0, 0.1077, 0.25], ["S", "8f", 0, 0.3678, 0.0572]], "relaxed_in": "r²SCAN", "starting_structure": "a calculated one from the Alexandria database", "slab": {"atoms": 56, "thickness_A": 11.2, "surface_cell": {"a": 8.4, "b": 12.44, "gamma": 90.0}}}, "ground_state": {"method": "r²SCAN", "program": "dft", "energy_above_hull_meV_per_atom": 9, "magnetic_order": "none"}, "notes_on_the_results": {"notes": ["The cut breaks 9.6 Sc–Sc (3.41 to 3.48 Å), 7.7 Sc–S (2.58 to 2.61 Å) and 5.7 Sc–Bi (2.94 to 3.03 Å) bonds per nm², for the two new faces together."]}, "run_times": {"this_property": ["The learned potential PET-OMat, first guess at the structure, which DFT may not use (14 atoms): 10 s on 4 vCPUs (AMD EPYC).", "The learned potential PET-OMat, screening and relaxations of candidate slabs, 3 runs (at most 112 atoms): from 49 s (1 face) to 4.3 min (14 faces) on 16 vCPUs, summing to 6.2 min.", "r²SCAN relaxation in a fixed cell, 2 runs (cell with vacuum): 44 s (56 atoms, 15 k-points, 6 steps) and 64 s (28 atoms, 30 k-points, 5 steps) on 16 vCPUs (AMD EPYC).", "r²SCAN single point, 3 runs: from 88 s (14 atoms, 840 k-points) to 4.9 min (28 atoms, 75 k-points, cell with vacuum) on 4 vCPUs, summing to 8.5 min.", "r²SCAN single point (28 atoms, 450 k-points): 4 s on one H100 GPU.", "r²SCAN relaxation in a fixed cell, 2 runs (cell with vacuum, 5 steps): 37 s (14 atoms, 60 k-points) and 63 s (84 atoms, 9 k-points) on 16 vCPUs (AMD EPYC).", "r²SCAN single point, 4 runs: from 40 s (14 atoms, 810 k-points) to 94 s (14 atoms, 850 k-points) on 16 vCPUs (AMD EPYC), summing to 4.3 min.", "Together these used 4.3 vCPU-hours and 4 s of an H100.", "These runs were for 4 cuts of its faces together."]}}